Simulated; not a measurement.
{"formula": "Ba2SrF8", "space_group": "C2/m", "property": "orbital make-up of the electronic states", "method": {"name": "r²SCAN, with Löwdin's projections of the states", "program": "our DFT code", "known_error": "In our tests on 61 crystals, our DFT code and VASP agreed within 0.05 eV on a centre and 1 point on a share nine times in ten, but another choice of orbitals often changes a share by 10 to 60% of itself, and typically moves a centre by 0.1 eV, or by 0.3 for an early metal's d and 0.7 for a metal's p."}, "notes": ["Our DFT code projects the states on free atoms' orbitals, made orthogonal by Löwdin's method, and our own script averages over energy, so counts and shares are approximate.", "A shell's centre is the mean energy of the middle 80% of its filled states, over all its element's atoms, and its marks are the means around their 10% and 90% points. Its count includes its share of the bonds, so a formally empty shell has one too.", "What a shell has below the lowest energy that is counted, as in the 2s bands of N, O and F, is left out, so its count can be short.", "Energies are from the valence-band top, and states are counted down to −12 eV, or −17 for Ba 5p. A shell may have gaps between its marks, so its centre is a mean and needn't be a level. Weight in a distant band can pull a mark far out, and the centre too.", "The shares of the highest filled and the lowest empty state are means over any states that are degenerate with them. Those within 0.3 eV can differ, since a flatter band nearby can outweigh that state.", "The rest of the states lies in shells that aren't named, such as most elements' outer s, or in no orbital, as between the atoms. Most metals' empty p shells aren't projected on, so their neighbours' counts and shares take in part of that weight.", "The empty d shells of Ba and Sr are projected on for the shares, and not for the counts.", "The d shells of Ba and Sr are wide enough to take in part of the neighbours' states, so their weight in the filled states can be too high.", "These states are calculated without spin–orbit coupling, which would split Ba 5p.", "The remaining notes are on the crystal's structure and ground state.", "Where the moments lie on non-metals, the gap in r²SCAN can be far narrower than a hybrid functional's.", "r²SCAN can choose the wrong magnetic order, or give one to a crystal that really has none."], "caution": "The crystal's structure or ground state is in some doubt; see the notes after the results.", "values": {"filled_shells": {"Ba 5p": {"electrons_per_atom": 5.9, "centre_eV": -8.36, "lower_mark_eV": -8.5, "upper_mark_eV": -7.0}, "F 2p": {"electrons_per_atom": 5.6, "centre_eV": -1.35, "lower_mark_eV": -3.2, "upper_mark_eV": -0.3}}, "shares_within_0.3_eV_of_the_valence_band_top_percent": {"F 2p": 95, "Ba 5d": 1, "the rest": 3}, "shares_within_0.3_eV_of_the_conduction_band_bottom_percent": {"F 2p": 96, "Ba 5d": 1, "the rest": 2}, "shares_of_the_highest_filled_state_percent": {"F 2p": 95, "Ba 5d": 1, "the rest": 5}, "shares_of_the_lowest_empty_state_percent": {"F 2p": 95, "the rest": 5}}, "structure": {"cell": {"a": 13.458, "b": 4.459, "c": 6.222, "beta": 112.68}, "sites": [["Ba", "4i", 0.3196, 0, 0.3222], ["Sr", "2a", 0, 0, 0], ["F", "4i", 0.1468, 0, 0.4189], ["F", "4i", 0.159, 0, 0.9004], ["F", "4i", 0.3553, 0, 0.8248], ["F", "4i", 0.4874, 0, 0.7543]], "relaxed_in": "r²SCAN", "starting_structure": "a calculated one from the Alexandria database"}, "ground_state": {"method": "r²SCAN", "program": "our DFT code", "energy_above_hull_meV_per_atom": 33, "magnetic_order": "antiferromagnetic", "kind_of_order_is_decided_in_this_method": false}, "notes_on_the_results": {"notes": ["The highest energy at which Ba 5p holds most of the states is −8.13 eV, and the next band begins 3.40 eV above that.", "The remaining notes are on the crystal's structure and ground state.", "The crystal's relaxation began in space group Immm with 11 atoms in the primitive cell, and didn't keep that symmetry.", "The magnetic order is undecided, since the lowest states are too close to rank with confidence.", "The gap depends on the order: in r²SCAN and on the same k-points, another state, with a net moment of 2.0 μB per formula unit, has a gap that is 0.07 eV narrower."]}, "run_times": {"this_property": ["Our DFT code, r²SCAN single point with density of states, 2 runs (22 atoms, 6×6×6 k-mesh, 13×13×13 k-mesh for the density of states, spin-polarised): 3.1 to 3.5 min each on 16 vCPUs.", "Of these, the runs added for the analysis of the shells (methods run: r²SCAN) used 57 vCPU-minutes.", "Of these, the runs added for the analysis of the band edges (methods run: r²SCAN) used 50 vCPU-minutes.", "A calculation may also rest on runs that weren't added for it."]}}